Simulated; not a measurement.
{"formula": "BaAgF4", "space_group": "I4/mcm", "property": "electric field gradients and quadrupole couplings", "method": {"name": "r²SCAN", "program": "dft", "known_error": "In our tests on 74 crystals, none a known magnet or with a U, 83 quadrupole couplings lay typically 10% from the measured ones, but small ones can be far off, and in four salts with nearly degenerate d orbitals Fe's Mössbauer splittings were mostly 1.6 to 3 times too large."}, "notes": ["The gradients are for atoms at rest. Vzz is the tensor's principal value of largest size. A coupling is the size of eQVzz/h, for the isotope's tabulated quadrupole moment Q (Stone, IAEA, INDC(NDS)-0833, 2021).", "The gradients are those of the magnetic state, whose order, uneven filling of the orbitals or slight distortion can give a site a gradient or an asymmetry that the structure's symmetry forbids. Where it makes a site's atoms differ, the largest is given. An NQR line leaves out the hyperfine field of that order, which would split it.", "The remaining notes are on the crystal's structure and ground state.", "r²SCAN can choose the wrong magnetic order, or give one to a crystal that really has none."], "caution": "The crystal's structure or ground state is in some doubt; see the notes after the results.", "values": {"sites": {"Ag": {"Vzz_1e21_V_per_m2": -6.57, "asymmetry": 0.33}, "Ba": {"Vzz_1e21_V_per_m2": 4.6, "asymmetry": 0.0, "Vzz_axis": "along c", "isotope": "137Ba", "quadrupole_coupling_size_MHz": 26.3, "highest_NQR_line_MHz": 13.1}, "F": {"Vzz_1e21_V_per_m2": 10.2, "asymmetry": 0.11}}}, "structure": {"cell": {"a": 6.078, "c": 11.474}, "sites": [["Ag", "4d", 0, 0.5, 0], ["Ba", "4a", 0, 0, 0.25], ["F", "16l", 0.1766, 0.6766, 0.125]], "relaxed_in": "r²SCAN", "starting_structure": "a calculated one, made by putting other elements into a structure from the Materials Project or the Crystallography Open Database and relaxing it with the learned potential PET-OMat"}, "ground_state": {"method": "r²SCAN", "program": "dft", "energy_above_hull_meV_per_atom": 0, "magnetic_order": "antiferromagnetic"}, "notes_on_the_results": {"notes": ["The remaining notes are on the crystal's structure and ground state.", "Without a U, the gap in r²SCAN of a compound with moments on an open d shell can be several times too narrow."]}, "run_times": {"this_property": ["r²SCAN single point with electric field gradients (24 atoms, 100 k-points, spin-polarised): 21 s on 16 vCPUs (AMD EPYC)."]}}